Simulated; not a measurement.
{"formula": "CsCrTe2O8", "space_group": "P-3", "property": "refractive index and optical absorption", "method": {"name": "r²SCAN by independent particles, moved to HSE06's gap, without excitons, local fields, phonons or spin–orbit coupling", "program": "dft", "known_error": "We have no test on magnets, and in our tests on 54 other crystals with direct gaps over 1.2 eV, it missed the refractive index measured below the gap by 3% on average."}, "notes": ["In a magnet one shift for all transitions is crude, and those within an ion's own shell, which colour many such crystals, are missing. If p, d or f levels of Te form a band edge, spin–orbit coupling mixes them, which can brighten a weak or forbidden transition, though not one that parity forbids, and can shrink the spread between polarisations.", "The onsets share the error of HSE06's gap. In our tests on 44 magnetic insulators of 3d metals, HSE06 missed the measured gap, mostly an edge of absorption, by 0.7 eV on average, and was usually too wide.", "The remaining notes are on the crystal's structure and ground state.", "r²SCAN can choose the wrong magnetic order, or give one to a crystal that really has none."], "caution": "Some of these results are doubtful; see the notes after them.", "values": {"refractive_index_at_long_wavelengths": 1.78, "electronic_permittivity": 3.16, "refractive_index_at_589_nm": 1.82, "refractive_index_at_589_nm_by_polarisation": {"across c": 1.83, "along c": 1.78}, "birefringence_at_long_wavelengths": 0.04, "birefringence_at_589_nm": 0.049, "abbe_number": 28, "onset_of_direct_absorption_at_1_per_μm_eV": 3.91, "onset_above_band_gap_eV": 0.45, "onset_of_direct_absorption_at_10_per_μm_eV": 4.38, "direct_absorption_at_589_nm_per_μm": 0, "efficiency_of_an_ideal_solar_cell_0.5_μm_thick_by_direct_absorption_percent": 0.2}, "structure": {"cell": {"a": 5.188, "c": 9.282}, "sites": [["Cs", "1a", 0, 0, 0], ["Cr", "1b", 0, 0, 0.5], ["Te", "2d", "1/3", "2/3", 0.3172], ["O", "2d", "1/3", "2/3", 0.1237], ["O", "6g", 0.0134, 0.3125, 0.3752]], "relaxed_in": "r²SCAN", "starting_structure": "a calculated one from the Alexandria database"}, "ground_state": {"method": "r²SCAN", "program": "dft", "energy_above_hull_meV_per_atom": 177, "magnetic_order": "antiferromagnetic"}, "notes_on_the_results": {"notes": ["Every transition is moved up by 1.80 eV, which makes the least direct gap 3.63 eV, as in HSE06. The band gap in HSE06 is 3.46 eV, and without phonons nothing is absorbed between the two.", "The transition across r²SCAN's least direct gap is forbidden or nearly so: its Kane energy 2|p|²/m is under 0.01 eV. The first transition at that point whose mean Kane energy is 1 eV or more lies 1.82 eV higher.", "Some polarisation reaches 1 per μm at 3.82 eV, and at 4.23 eV all of them do, a spread of 0.41 eV. By axis, it is first reached at 3.86 eV across c and 4.23 eV along c.", "Up to 11 eV, the mean ε₂, smoothed by 0.1 eV, has peaks of 1.2 at 4.6 eV, 3.3 at 6.4 eV, 2.3 at 8.4 eV and 3.1 at 10.3 eV.", "The order of its spins splits polarisations that the given structure makes alike, so the spread of the onsets is unsure, and the birefringence may owe something to that order.", "The remaining notes are on the crystal's structure and ground state.", "Without a U, the gap in r²SCAN of a compound with moments on an open d shell can be several times too narrow."]}, "run_times": {"this_property": ["HSE06 single point with band energies (24 atoms, 16 k-points, bands at 4 k-points, spin-polarised): 90 s on 16 vCPUs (Intel Xeon).", "r²SCAN single point with independent-particle optics (24 atoms, 128 k-points, 199 bands, k·p interpolation between the k-points, spin-polarised): 5.6 min on 16 vCPUs (Intel Xeon).", "r²SCAN single point with independent-particle optics (24 atoms, 128 k-points, 1 k-point for the optics, 47 empty bands, spin-polarised): 78 s on 16 vCPUs (Intel Xeon).", "Together these used 2.2 vCPU-hours."]}}